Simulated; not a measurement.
{"formula": "Ti2AgZn", "space_group": "P4/mmm", "property": "magnetic moments under pressure", "method": {"name": "r²SCAN, from cells of slightly less and more volume with the shape and atoms relaxed, at 0 K", "program": "dft", "known_error": "In our tests of r²SCAN on three strongly magnetic metals, the net moment's fall with pressure was within 12% of the measured one in two of them, but three times too small in YFe₂, and in 29 crystals whose d ln m/d ln V was 1 or more, another meta-GGA found no magnetic order in half, and typically differed by a factor of two in the rest."}, "notes": ["The remaining notes are on the crystal's structure and ground state.", "r²SCAN can give a metal moments that are too large, or that the real one lacks, and can choose the wrong order."], "values": {"log_moment_slope_with_log_volume": 0.97, "hydrostatic_bulk_modulus_GPa": 115}, "structure": {"cell": {"a": 2.841, "c": 8.037}, "sites": [["Ti", "2g", 0, 0, 0.2631], ["Ag", "1c", 0.5, 0.5, 0], ["Zn", "1d", 0.5, 0.5, 0.5]], "relaxed_in": "r²SCAN", "starting_structure": "a calculated one from the Alexandria database"}, "ground_state": {"method": "r²SCAN", "program": "dft", "energy_above_hull_meV_per_atom": 60, "magnetic_order": "antiferromagnetic"}, "notes_on_the_results": {"notes": ["With 2% less and more volume (steps of 0.02 in ln V), and the shape and atoms relaxed, in the same magnetic order, the pressure changes by +2.41 and −2.20 GPa, which is a bulk modulus of 115 GPa. Each 1% of volume changes a by 0.35% and c by 0.31%.", "The integral of the spin density's size, which is 0.52 μB per atom, changes by −1.89% when squeezed and by +1.99% when stretched, so d ln m/d ln V is 0.97."]}, "run_times": {"this_property": ["r²SCAN relaxation in a fixed cell, 5 runs (4 atoms, 3,240 k-points, spin-polarised): from 11 s (1 step) to 32 s (3 steps) on 16 vCPUs, summing to 1.8 min."]}}